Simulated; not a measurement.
{"formula": "Fe3Co", "space_group": "Immm", "property": "surface energy and work function", "of": {"face": "(0 1 1)", "terminations": ["Fe, with Fe at 0.92 Å and Co at 1.80 Å beneath it as cut", "Fe, with Co at 0.88 Å beneath it as cut"]}, "method": {"name": "r²SCAN on a slab", "program": "dft", "known_error": "In our r²SCAN tests on four faces of Fe and Ni, work functions were 0.25 to 1.0 eV too low, and Fe's mean surface energy matched measurement; other magnets' are untested."}, "notes": ["The slab was started in the crystal's magnetic order, and no other was tried at the face.", "The surface stress is rough: in our test on one face of a metal, it went from 0.8 to 1.9 N/m with the mesh and the thickness.", "The moments are sizes, for each element's outermost atoms, however deep those lie. Each is within a sphere whose radius is about 0.4 of its atom's shortest bond, so a change in that bond at the face changes the value by that alone.", "The cut breaks 46.9 Fe–Fe (2.46 to 2.83 Å) and 31.3 Fe–Co (2.46 to 2.88 Å) bonds per nm², for the two new faces together.", "The slab's two sides differ, so its energy and stress are their means, and any pair of numbers is in the order of the terminations.", "The slab is bare and stoichiometric. A learned potential (PET-OMat) chose its cut and starting positions, from which r²SCAN relaxed it, with its middle held. A reconstruction may have been missed, and no other thickness was tried.", "The remaining notes are on the crystal's structure and ground state.", "r²SCAN puts the magnetic metals Cr, Fe and Co too low in energy beside many of their compounds, so one that has been made can seem unstable, most of all where that element is among its competing phases.", "r²SCAN can give a metal moments that are too large, or that the real one lacks, and can choose the wrong order."], "values": {"mean_surface_energy_J_per_m2": 2.74, "work_function_eV": [4.01, 3.97], "mean_tensile_surface_stress_averaged_over_directions_N_per_m": 2.3, "outer_atoms_move_out_from_slab_middle_A": [{"Fe": -0.08}, {"Fe": -0.07}], "moment_within_spheres_of_topmost_atoms_μB": [{"Fe": 3.16, "Co": 1.93}, {"Fe": 3.13, "Co": 1.98}], "their_moment_within_spheres_in_the_crystal_μB": [{"Fe": 2.93, "Co": 1.93}, {"Fe": 2.8, "Co": 1.93}]}, "structure": {"cell": {"a": 2.829, "b": 4.013, "c": 8.107}, "sites": [["Fe", "2a", 0, 0, 0], ["Fe", "4j", 0.5, 0, 0.2543], ["Co", "2c", 0.5, 0.5, 0]], "relaxed_in": "r²SCAN", "starting_structure": "a calculated one from the Alexandria database", "slab": {"atoms": 12, "thickness_A": 10.8, "surface_cell": {"a": 2.83, "b": 4.74, "gamma": 72.6}}}, "ground_state": {"method": "r²SCAN", "program": "dft", "energy_above_hull_meV_per_atom": 2, "magnetic_order": "ferromagnetic"}, "notes_on_the_results": {"notes": ["Another cut of this face gives 2.8 J/m²."]}, "run_times": {"this_property": ["The learned potential PET-OMat, first guess at the structure, which DFT may not use (4 atoms): 11 s on 4 vCPUs (AMD EPYC).", "The learned potential PET-OMat, screening and relaxations of candidate slabs, 4 runs (at most 96 atoms): from 25 s (1 face) to 79 s (13 faces) on 16 vCPUs (AMD EPYC), summing to 2.6 min.", "r²SCAN relaxation in a fixed cell, 6 runs (spin-polarised, cell with vacuum): from 35 s (12 atoms, 117 k-points, 4 steps) to 2.1 min (32 atoms, 40 k-points, 5 steps) on 16 vCPUs (AMD EPYC), summing to 5.8 min.", "r²SCAN single point, 11 runs (spin-polarised): from 23 s (4 atoms, 4,900 k-points) to 2.4 min (32 atoms, 96 k-points, cell with vacuum) on 16 vCPUs (AMD EPYC), summing to 11 min.", "Together these used 5.1 vCPU-hours.", "These runs were for 6 cuts of its faces together."]}}